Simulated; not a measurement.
{"series": "A molecule breaks one of a surface atom's bonds (the etchant: HCl; the proton's relay: none; the surface: α-cristobalite SiO₂(101) with 4.9 F per nm²; the site: 1; the atom's end groups at first: F; the kind of bond: one to the solid; the earlier steps' gas: HF)", "what_changes": "the number of earlier steps on that atom", "about": "These values are gathered from the members' own records, and the series may have further members that aren't given here. A pair of members is compared in the methods that have both. The methods disagree on it if two put it in opposite orders, each by more than any stated margin, and it's otherwise too close to tell if one is within that margin. Signs are counted likewise. A percentage is null where the mean size is within the margin. Agreement between methods doesn't show that they're right.", "quantities": [{"quantity": "the barrier from the lowest earlier minimum on the surface to the saddle, in eV", "methods_and_checks": ["Plane-wave PAW DFT on slabs in VASP 6.6.1, with no zero-point terms. A learned potential proposed the structures, r²SCAN+rVV10 converged them, and any other method is a single point on those. Where 17 saddles from the same search were set against experiments, mostly for small molecules on silicon and metals, r²SCAN+rVV10's energy from the gas was off by 0.38 eV on average (70% of their mean size), and too low in 16. Against seven measured activation energies of eliminations from silanes, halodisilanes and germanes in the gas, r²SCAN+rVV10 with zero-point terms was off by 0.18 eV on average (8%), and missed our mark on the changes between like reactions (0.28 eV off, or about 100% of their mean size). On those molecules ωB97M-V (7%) and CCSD(T) (5%) met our marks. The highest step of one atom's removal didn't predict the measured activation energies of eight whole etches of Si and SiO₂, and missed our mark. Three of those, all by halogens or their atoms, had a stage for which no path to a stable product was found, and the other five were off by 0.8 eV on average (about 80%). These checks, and any counts of repeated searches, are from calculations in our DFT code, another code. The quickest 26 of 28 steps that were searched afresh in both codes had the same sort of outcome, though in one a search found only a part of the path. Their r²SCAN+rVV10 barriers and other energies differed by a mean 0.018 eV (under 2%), and by at most 0.05 eV but for two reaction energies (0.13 and 0.28 eV), whose searches probably found different products. The other 2 weren't compared. RPBE has no dispersion term, so can put a state that dispersion binds, as it does a large adsorbed molecule, far too high. The methods' agreement is therefore also counted without it. A value “on a cluster” is a hybrid's on the slab, corrected to the named method on a cluster that is cut from it, and so isn't independent of that hybrid's."], "members": [{"member": "0, (*O)₃SiF, bond to *O (a back bond)", "r²SCAN+rVV10": 1.46, "CCSD(T) on a cluster": 1.71, "HSE06-D3(BJ)": 1.5, "rev-vdW-DF2": 1.37, "RPBE": 1.51, "ωB97M-V on a cluster": 1.58}, {"member": "1, (*O)₂SiF₂, bond to *O (a back bond)", "r²SCAN+rVV10": 1.4, "CCSD(T) on a cluster": 1.7, "HSE06-D3(BJ)": 1.47, "rev-vdW-DF2": 1.33, "RPBE": 1.53, "ωB97M-V on a cluster": 1.57}, {"member": "2, (*O)SiF₃, bond to *O (a back bond)", "r²SCAN+rVV10": 1.37, "CCSD(T) on a cluster": 1.57, "HSE06-D3(BJ)": 1.35, "rev-vdW-DF2": 1.35, "RPBE": 1.71, "ωB97M-V on a cluster": 1.4}], "agreement": {"margin": 0.03, "all methods but CCSD(T) on a cluster and RPBE and ωB97M-V on a cluster": {"on_each_member's_sign": {"agree": 3, "disagree": 0}, "on_each_pair's_order": {"agree": 0, "disagree": 0, "too_close_to_tell": 3}}, "all methods": {"on_each_member's_sign": {"agree": 3, "disagree": 0}, "on_each_pair's_order": {"agree": 0, "disagree": 2, "too_close_to_tell": 1}}, "HSE06-D3(BJ) against r²SCAN+rVV10": {"on_each_member's_sign": {"agree": 3, "disagree": 0}, "on_each_pair's_order": {"agree": 1, "disagree": 0, "too_close_to_tell": 2}, "mean_difference": 0.03, "mean_absolute_difference_as_percent_of_the_mean_size": 3.1, "mean_absolute_difference_in_changes_between_members_as_percent_of_their_mean_size": 100.0}, "rev-vdW-DF2 against r²SCAN+rVV10": {"on_each_member's_sign": {"agree": 3, "disagree": 0}, "on_each_pair's_order": {"agree": 1, "disagree": 0, "too_close_to_tell": 2}, "mean_difference": -0.06, "mean_absolute_difference_as_percent_of_the_mean_size": 4.3, "mean_absolute_difference_in_changes_between_members_as_percent_of_their_mean_size": 77.8}, "CCSD(T) on a cluster against r²SCAN+rVV10": {"on_each_member's_sign": {"agree": 3, "disagree": 0}, "on_each_pair's_order": {"agree": 1, "disagree": 0, "too_close_to_tell": 2}, "mean_difference": 0.25, "mean_absolute_difference_as_percent_of_the_mean_size": 17.7, "mean_absolute_difference_in_changes_between_members_as_percent_of_their_mean_size": 111.1}, "RPBE against r²SCAN+rVV10": {"on_each_member's_sign": {"agree": 3, "disagree": 0}, "on_each_pair's_order": {"agree": 0, "disagree": 1, "too_close_to_tell": 2}, "mean_difference": 0.173, "mean_absolute_difference_as_percent_of_the_mean_size": 12.3, "mean_absolute_difference_in_changes_between_members_as_percent_of_their_mean_size": 322.2}, "ωB97M-V on a cluster against r²SCAN+rVV10": {"on_each_member's_sign": {"agree": 3, "disagree": 0}, "on_each_pair's_order": {"agree": 1, "disagree": 0, "too_close_to_tell": 2}, "mean_difference": 0.107, "mean_absolute_difference_as_percent_of_the_mean_size": 7.6, "mean_absolute_difference_in_changes_between_members_as_percent_of_their_mean_size": 155.6}}}, {"quantity": "the largest rise on the whole way from the reactants to the products, any desorption included, in eV", "methods_and_checks": ["Plane-wave PAW DFT on slabs in VASP 6.6.1, with no zero-point terms. A learned potential proposed the structures, r²SCAN+rVV10 converged them, and any other method is a single point on those. Where 17 saddles from the same search were set against experiments, mostly for small molecules on silicon and metals, r²SCAN+rVV10's energy from the gas was off by 0.38 eV on average (70% of their mean size), and too low in 16. Against seven measured activation energies of eliminations from silanes, halodisilanes and germanes in the gas, r²SCAN+rVV10 with zero-point terms was off by 0.18 eV on average (8%), and missed our mark on the changes between like reactions (0.28 eV off, or about 100% of their mean size). On those molecules ωB97M-V (7%) and CCSD(T) (5%) met our marks. The highest step of one atom's removal didn't predict the measured activation energies of eight whole etches of Si and SiO₂, and missed our mark. Three of those, all by halogens or their atoms, had a stage for which no path to a stable product was found, and the other five were off by 0.8 eV on average (about 80%). These checks, and any counts of repeated searches, are from calculations in our DFT code, another code. The quickest 26 of 28 steps that were searched afresh in both codes had the same sort of outcome, though in one a search found only a part of the path. Their r²SCAN+rVV10 barriers and other energies differed by a mean 0.018 eV (under 2%), and by at most 0.05 eV but for two reaction energies (0.13 and 0.28 eV), whose searches probably found different products. The other 2 weren't compared. RPBE has no dispersion term, so can put a state that dispersion binds, as it does a large adsorbed molecule, far too high. The methods' agreement is therefore also counted without it. A value “on a cluster” is a hybrid's on the slab, corrected to the named method on a cluster that is cut from it, and so isn't independent of that hybrid's."], "members": [{"member": "0, (*O)₃SiF, bond to *O (a back bond)", "r²SCAN+rVV10": 1.46, "CCSD(T) on a cluster": 1.71, "HSE06-D3(BJ)": 1.5, "rev-vdW-DF2": 1.37, "RPBE": 1.62, "ωB97M-V on a cluster": 1.58}, {"member": "1, (*O)₂SiF₂, bond to *O (a back bond)", "r²SCAN+rVV10": 1.4, "CCSD(T) on a cluster": 1.7, "HSE06-D3(BJ)": 1.47, "rev-vdW-DF2": 1.33, "RPBE": 1.64, "ωB97M-V on a cluster": 1.57}, {"member": "2, (*O)SiF₃, bond to *O (a back bond)", "r²SCAN+rVV10": 1.37, "CCSD(T) on a cluster": 1.57, "HSE06-D3(BJ)": 1.35, "rev-vdW-DF2": 1.35, "RPBE": 1.79, "ωB97M-V on a cluster": 1.4}], "agreement": {"margin": 0.03, "all methods but CCSD(T) on a cluster and RPBE and ωB97M-V on a cluster": {"on_each_member's_sign": {"agree": 3, "disagree": 0}, "on_each_pair's_order": {"agree": 0, "disagree": 0, "too_close_to_tell": 3}}, "all methods": {"on_each_member's_sign": {"agree": 3, "disagree": 0}, "on_each_pair's_order": {"agree": 0, "disagree": 2, "too_close_to_tell": 1}}, "HSE06-D3(BJ) against r²SCAN+rVV10": {"on_each_member's_sign": {"agree": 3, "disagree": 0}, "on_each_pair's_order": {"agree": 1, "disagree": 0, "too_close_to_tell": 2}, "mean_difference": 0.03, "mean_absolute_difference_as_percent_of_the_mean_size": 3.1, "mean_absolute_difference_in_changes_between_members_as_percent_of_their_mean_size": 100.0}, "rev-vdW-DF2 against r²SCAN+rVV10": {"on_each_member's_sign": {"agree": 3, "disagree": 0}, "on_each_pair's_order": {"agree": 1, "disagree": 0, "too_close_to_tell": 2}, "mean_difference": -0.06, "mean_absolute_difference_as_percent_of_the_mean_size": 4.3, "mean_absolute_difference_in_changes_between_members_as_percent_of_their_mean_size": 77.8}, "CCSD(T) on a cluster against r²SCAN+rVV10": {"on_each_member's_sign": {"agree": 3, "disagree": 0}, "on_each_pair's_order": {"agree": 1, "disagree": 0, "too_close_to_tell": 2}, "mean_difference": 0.25, "mean_absolute_difference_as_percent_of_the_mean_size": 17.7, "mean_absolute_difference_in_changes_between_members_as_percent_of_their_mean_size": 111.1}, "RPBE against r²SCAN+rVV10": {"on_each_member's_sign": {"agree": 3, "disagree": 0}, "on_each_pair's_order": {"agree": 0, "disagree": 1, "too_close_to_tell": 2}, "mean_difference": 0.273, "mean_absolute_difference_as_percent_of_the_mean_size": 19.4, "mean_absolute_difference_in_changes_between_members_as_percent_of_their_mean_size": 288.9}, "ωB97M-V on a cluster against r²SCAN+rVV10": {"on_each_member's_sign": {"agree": 3, "disagree": 0}, "on_each_pair's_order": {"agree": 1, "disagree": 0, "too_close_to_tell": 2}, "mean_difference": 0.107, "mean_absolute_difference_as_percent_of_the_mean_size": 7.6, "mean_absolute_difference_in_changes_between_members_as_percent_of_their_mean_size": 155.6}}}, {"quantity": "the saddle's energy from the gas, in eV", "methods_and_checks": ["Plane-wave PAW DFT on slabs in VASP 6.6.1, with no zero-point terms. A learned potential proposed the structures, r²SCAN+rVV10 converged them, and any other method is a single point on those. Where 17 saddles from the same search were set against experiments, mostly for small molecules on silicon and metals, r²SCAN+rVV10's energy from the gas was off by 0.38 eV on average (70% of their mean size), and too low in 16. Against seven measured activation energies of eliminations from silanes, halodisilanes and germanes in the gas, r²SCAN+rVV10 with zero-point terms was off by 0.18 eV on average (8%), and missed our mark on the changes between like reactions (0.28 eV off, or about 100% of their mean size). On those molecules ωB97M-V (7%) and CCSD(T) (5%) met our marks. The highest step of one atom's removal didn't predict the measured activation energies of eight whole etches of Si and SiO₂, and missed our mark. Three of those, all by halogens or their atoms, had a stage for which no path to a stable product was found, and the other five were off by 0.8 eV on average (about 80%). These checks, and any counts of repeated searches, are from calculations in our DFT code, another code. The quickest 26 of 28 steps that were searched afresh in both codes had the same sort of outcome, though in one a search found only a part of the path. Their r²SCAN+rVV10 barriers and other energies differed by a mean 0.018 eV (under 2%), and by at most 0.05 eV but for two reaction energies (0.13 and 0.28 eV), whose searches probably found different products. The other 2 weren't compared. RPBE has no dispersion term, so can put a state that dispersion binds, as it does a large adsorbed molecule, far too high. The methods' agreement is therefore also counted without it. A value “on a cluster” is a hybrid's on the slab, corrected to the named method on a cluster that is cut from it, and so isn't independent of that hybrid's."], "members": [{"member": "0, (*O)₃SiF, bond to *O (a back bond)", "r²SCAN+rVV10": 1.25, "CCSD(T) on a cluster": 1.53, "HSE06-D3(BJ)": 1.3, "rev-vdW-DF2": 1.19, "RPBE": 1.62, "ωB97M-V on a cluster": 1.38}, {"member": "1, (*O)₂SiF₂, bond to *O (a back bond)", "r²SCAN+rVV10": 1.19, "CCSD(T) on a cluster": 1.52, "HSE06-D3(BJ)": 1.27, "rev-vdW-DF2": 1.14, "RPBE": 1.64, "ωB97M-V on a cluster": 1.38}, {"member": "2, (*O)SiF₃, bond to *O (a back bond)", "r²SCAN+rVV10": 1.08, "CCSD(T) on a cluster": 1.34, "HSE06-D3(BJ)": 1.08, "rev-vdW-DF2": 1.08, "RPBE": 1.79, "ωB97M-V on a cluster": 1.15}], "agreement": {"margin": 0.03, "all methods but CCSD(T) on a cluster and RPBE and ωB97M-V on a cluster": {"on_each_member's_sign": {"agree": 3, "disagree": 0}, "on_each_pair's_order": {"agree": 2, "disagree": 0, "too_close_to_tell": 1}}, "all methods": {"on_each_member's_sign": {"agree": 3, "disagree": 0}, "on_each_pair's_order": {"agree": 0, "disagree": 2, "too_close_to_tell": 1}}, "HSE06-D3(BJ) against r²SCAN+rVV10": {"on_each_member's_sign": {"agree": 3, "disagree": 0}, "on_each_pair's_order": {"agree": 2, "disagree": 0, "too_close_to_tell": 1}, "mean_difference": 0.0433, "mean_absolute_difference_as_percent_of_the_mean_size": 3.7, "mean_absolute_difference_in_changes_between_members_as_percent_of_their_mean_size": 47.1}, "rev-vdW-DF2 against r²SCAN+rVV10": {"on_each_member's_sign": {"agree": 3, "disagree": 0}, "on_each_pair's_order": {"agree": 3, "disagree": 0}, "mean_difference": -0.0367, "mean_absolute_difference_as_percent_of_the_mean_size": 3.1, "mean_absolute_difference_in_changes_between_members_as_percent_of_their_mean_size": 35.3}, "CCSD(T) on a cluster against r²SCAN+rVV10": {"on_each_member's_sign": {"agree": 3, "disagree": 0}, "on_each_pair's_order": {"agree": 2, "disagree": 0, "too_close_to_tell": 1}, "mean_difference": 0.29, "mean_absolute_difference_as_percent_of_the_mean_size": 24.7, "mean_absolute_difference_in_changes_between_members_as_percent_of_their_mean_size": 41.2}, "RPBE against r²SCAN+rVV10": {"on_each_member's_sign": {"agree": 3, "disagree": 0}, "on_each_pair's_order": {"agree": 0, "disagree": 2, "too_close_to_tell": 1}, "mean_difference": 0.51, "mean_absolute_difference_as_percent_of_the_mean_size": 43.5, "mean_absolute_difference_in_changes_between_members_as_percent_of_their_mean_size": 200.0}, "ωB97M-V on a cluster against r²SCAN+rVV10": {"on_each_member's_sign": {"agree": 3, "disagree": 0}, "on_each_pair's_order": {"agree": 2, "disagree": 0, "too_close_to_tell": 1}, "mean_difference": 0.13, "mean_absolute_difference_as_percent_of_the_mean_size": 11.1, "mean_absolute_difference_in_changes_between_members_as_percent_of_their_mean_size": 70.6}}}, {"quantity": "the adsorption energy, in eV", "methods_and_checks": ["Plane-wave PAW DFT on slabs in VASP 6.6.1, with no zero-point terms. A learned potential proposed the structures, r²SCAN+rVV10 converged them, and any other method is a single point on those. Where 17 saddles from the same search were set against experiments, mostly for small molecules on silicon and metals, r²SCAN+rVV10's energy from the gas was off by 0.38 eV on average (70% of their mean size), and too low in 16. Against seven measured activation energies of eliminations from silanes, halodisilanes and germanes in the gas, r²SCAN+rVV10 with zero-point terms was off by 0.18 eV on average (8%), and missed our mark on the changes between like reactions (0.28 eV off, or about 100% of their mean size). On those molecules ωB97M-V (7%) and CCSD(T) (5%) met our marks. The highest step of one atom's removal didn't predict the measured activation energies of eight whole etches of Si and SiO₂, and missed our mark. Three of those, all by halogens or their atoms, had a stage for which no path to a stable product was found, and the other five were off by 0.8 eV on average (about 80%). These checks, and any counts of repeated searches, are from calculations in our DFT code, another code. The quickest 26 of 28 steps that were searched afresh in both codes had the same sort of outcome, though in one a search found only a part of the path. Their r²SCAN+rVV10 barriers and other energies differed by a mean 0.018 eV (under 2%), and by at most 0.05 eV but for two reaction energies (0.13 and 0.28 eV), whose searches probably found different products. The other 2 weren't compared. RPBE has no dispersion term, so can put a state that dispersion binds, as it does a large adsorbed molecule, far too high. The methods' agreement is therefore also counted without it. A value “on a cluster” is a hybrid's on the slab, corrected to the named method on a cluster that is cut from it, and so isn't independent of that hybrid's."], "members": [{"member": "0, (*O)₃SiF, bond to *O (a back bond)", "r²SCAN+rVV10": -0.21, "CCSD(T) on a cluster": -0.18, "HSE06-D3(BJ)": -0.2, "rev-vdW-DF2": -0.18, "RPBE": 0.11, "ωB97M-V on a cluster": -0.2}, {"member": "1, (*O)₂SiF₂, bond to *O (a back bond)", "r²SCAN+rVV10": -0.22, "CCSD(T) on a cluster": -0.18, "HSE06-D3(BJ)": -0.2, "rev-vdW-DF2": -0.19, "RPBE": 0.11, "ωB97M-V on a cluster": -0.19}, {"member": "2, (*O)SiF₃, bond to *O (a back bond)", "r²SCAN+rVV10": -0.3, "CCSD(T) on a cluster": -0.23, "HSE06-D3(BJ)": -0.27, "rev-vdW-DF2": -0.27, "RPBE": 0.08, "ωB97M-V on a cluster": -0.25}], "agreement": {"margin": 0.03, "all methods but CCSD(T) on a cluster and RPBE and ωB97M-V on a cluster": {"on_each_member's_sign": {"agree": 3, "disagree": 0}, "on_each_pair's_order": {"agree": 2, "disagree": 0, "too_close_to_tell": 1}}, "all methods": {"on_each_member's_sign": {"agree": 0, "disagree": 3}, "on_each_pair's_order": {"agree": 0, "disagree": 0, "too_close_to_tell": 3}}, "HSE06-D3(BJ) against r²SCAN+rVV10": {"on_each_member's_sign": {"agree": 3, "disagree": 0}, "on_each_pair's_order": {"agree": 2, "disagree": 0, "too_close_to_tell": 1}, "mean_difference": 0.02, "mean_absolute_difference_as_percent_of_the_mean_size": 8.2, "mean_absolute_difference_in_changes_between_members_as_percent_of_their_mean_size": 22.2}, "rev-vdW-DF2 against r²SCAN+rVV10": {"on_each_member's_sign": {"agree": 3, "disagree": 0}, "on_each_pair's_order": {"agree": 2, "disagree": 0, "too_close_to_tell": 1}, "mean_difference": 0.03, "mean_absolute_difference_as_percent_of_the_mean_size": 12.3, "mean_absolute_difference_in_changes_between_members_as_percent_of_their_mean_size": 0.0}, "CCSD(T) on a cluster against r²SCAN+rVV10": {"on_each_member's_sign": {"agree": 3, "disagree": 0}, "on_each_pair's_order": {"agree": 2, "disagree": 0, "too_close_to_tell": 1}, "mean_difference": 0.0467, "mean_absolute_difference_as_percent_of_the_mean_size": 19.2, "mean_absolute_difference_in_changes_between_members_as_percent_of_their_mean_size": 44.4}, "RPBE against r²SCAN+rVV10": {"on_each_member's_sign": {"agree": 0, "disagree": 3}, "on_each_pair's_order": {"agree": 0, "disagree": 0, "too_close_to_tell": 3}, "mean_difference": 0.343, "mean_absolute_difference_as_percent_of_the_mean_size": 141.1, "mean_absolute_difference_in_changes_between_members_as_percent_of_their_mean_size": 66.7}, "ωB97M-V on a cluster against r²SCAN+rVV10": {"on_each_member's_sign": {"agree": 3, "disagree": 0}, "on_each_pair's_order": {"agree": 2, "disagree": 0, "too_close_to_tell": 1}, "mean_difference": 0.03, "mean_absolute_difference_as_percent_of_the_mean_size": 12.3, "mean_absolute_difference_in_changes_between_members_as_percent_of_their_mean_size": 44.4}}}, {"quantity": "the reaction energy, in eV", "methods_and_checks": ["Plane-wave PAW DFT on slabs in VASP 6.6.1, with no zero-point terms. A learned potential proposed the structures, r²SCAN+rVV10 converged them, and any other method is a single point on those. Where 17 saddles from the same search were set against experiments, mostly for small molecules on silicon and metals, r²SCAN+rVV10's energy from the gas was off by 0.38 eV on average (70% of their mean size), and too low in 16. Against seven measured activation energies of eliminations from silanes, halodisilanes and germanes in the gas, r²SCAN+rVV10 with zero-point terms was off by 0.18 eV on average (8%), and missed our mark on the changes between like reactions (0.28 eV off, or about 100% of their mean size). On those molecules ωB97M-V (7%) and CCSD(T) (5%) met our marks. The highest step of one atom's removal didn't predict the measured activation energies of eight whole etches of Si and SiO₂, and missed our mark. Three of those, all by halogens or their atoms, had a stage for which no path to a stable product was found, and the other five were off by 0.8 eV on average (about 80%). These checks, and any counts of repeated searches, are from calculations in our DFT code, another code. The quickest 26 of 28 steps that were searched afresh in both codes had the same sort of outcome, though in one a search found only a part of the path. Their r²SCAN+rVV10 barriers and other energies differed by a mean 0.018 eV (under 2%), and by at most 0.05 eV but for two reaction energies (0.13 and 0.28 eV), whose searches probably found different products. The other 2 weren't compared. RPBE has no dispersion term, so can put a state that dispersion binds, as it does a large adsorbed molecule, far too high. The methods' agreement is therefore also counted without it. A value “on a cluster” is a hybrid's on the slab, corrected to the named method on a cluster that is cut from it, and so isn't independent of that hybrid's."], "members": [{"member": "0, (*O)₃SiF, bond to *O (a back bond)", "note": "It's to the lowest product found, which is at another bond or site than the path. The path's own is +0.73 eV in r²SCAN+rVV10.", "r²SCAN+rVV10": 0.13, "HSE06-D3(BJ)": 0.19, "rev-vdW-DF2": 0.15, "RPBE": 0.53}, {"member": "1, (*O)₂SiF₂, bond to *O (a back bond)", "note": "It's to the lowest product found, which is at another bond or site than the path. The path's own is +0.32 eV in r²SCAN+rVV10.", "r²SCAN+rVV10": -0.02, "HSE06-D3(BJ)": 0.0, "rev-vdW-DF2": -0.02, "RPBE": 0.19}, {"member": "2, (*O)SiF₃, bond to *O (a back bond)", "note": "It's to the lowest product found. The path's own is +0.47 eV in r²SCAN+rVV10.", "r²SCAN+rVV10": 0.37, "HSE06-D3(BJ)": 0.35, "rev-vdW-DF2": 0.28, "RPBE": -0.08}], "agreement": {"margin": 0.03, "all methods but RPBE": {"on_each_member's_sign": {"agree": 2, "disagree": 0, "too_close_to_tell": 1}, "on_each_pair's_order": {"agree": 3, "disagree": 0}}, "all methods": {"on_each_member's_sign": {"agree": 1, "disagree": 1, "too_close_to_tell": 1}, "on_each_pair's_order": {"agree": 1, "disagree": 2}}, "HSE06-D3(BJ) against r²SCAN+rVV10": {"on_each_member's_sign": {"agree": 2, "disagree": 0, "too_close_to_tell": 1}, "on_each_pair's_order": {"agree": 3, "disagree": 0}, "mean_difference": 0.02, "mean_absolute_difference_as_percent_of_the_mean_size": 19.2, "mean_absolute_difference_in_changes_between_members_as_percent_of_their_mean_size": 20.5}, "rev-vdW-DF2 against r²SCAN+rVV10": {"on_each_member's_sign": {"agree": 2, "disagree": 0, "too_close_to_tell": 1}, "on_each_pair's_order": {"agree": 3, "disagree": 0}, "mean_difference": -0.0233, "mean_absolute_difference_as_percent_of_the_mean_size": 21.2, "mean_absolute_difference_in_changes_between_members_as_percent_of_their_mean_size": 28.2}, "RPBE against r²SCAN+rVV10": {"on_each_member's_sign": {"agree": 1, "disagree": 1, "too_close_to_tell": 1}, "on_each_pair's_order": {"agree": 1, "disagree": 2}, "mean_difference": 0.0533, "mean_absolute_difference_as_percent_of_the_mean_size": 203.8, "mean_absolute_difference_in_changes_between_members_as_percent_of_their_mean_size": 217.9}}}]}